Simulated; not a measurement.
{"formula": "Ba2Pt3AuGa4", "space_group": "P-4m2", "property": "Bader charges", "method": {"name": "r²SCAN, with Bader's analysis of the density", "program": "our DFT code", "known_error": "In our tests on over 100 crystals, our DFT code's and VASP's mean charges of an element differed by 0.01 e in the median, and by about 0.3 e at most, in perchlorates, where our DFT code's match a calculation with all the electrons."}, "notes": ["Sites are numbered by element in the order of the structure's list, and are given only where an element's atoms differ by 0.05 e or more.", "A Bader charge is not an oxidation state: in a salt it's usually smaller, and in an alloy it also counts how the atoms share the space.", "Our own script averages the atoms' charges, and gives any maximum of the density on a bond between two like atoms of a non-metal or metalloid to those atoms.", "Electrons between the atoms, as in an electride, count as an atom's unless the density has a maximum there.", "The values leave out spin–orbit coupling."], "structure": {"cell": {"a": 4.572, "c": 10.266}, "sites": [["Ba", "2g", 0, 0.5, 0.249], ["Pt", "1a", 0, 0, 0], ["Pt", "2g", 0, 0.5, 0.6214], ["Au", "1b", 0.5, 0.5, 0], ["Ga", "1c", 0.5, 0.5, 0.5], ["Ga", "1d", 0, 0, 0.5], ["Ga", "2g", 0, 0.5, 0.8769]], "relaxed_in": "r²SCAN", "starting_structure": "a calculated one from the Alexandria database"}, "values": {"mean_charges_e": {"Ba": 1.31, "Pt": -1.21, "Au": -0.79, "Ga": 0.45}, "charges_of_unlike_sites_e": {"Pt1": -1.0, "Pt2": -1.32}, "mean_basin_volumes_Å3": {"Ba": 24.2, "Pt": 26.5, "Au": 24.0, "Ga": 15.6}}, "ground_state": {"method": "r²SCAN", "program": "our DFT code", "energy_above_hull_meV_per_atom": 42, "magnetic_order": "none"}, "run_times": {"this_property": ["Our DFT code, r²SCAN single point with Bader charges (10 atoms, 432 k-points): 46 s on 4 vCPUs (AMD EPYC)."]}}